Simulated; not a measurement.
{"formula": "Rb2Rh(NO3)5·H2O", "space_group": "P-1", "property": "Bader charges", "method": {"name": "r²SCAN, with Bader's analysis of the density", "program": "our DFT code", "known_error": "In our tests on over 100 crystals, our DFT code's and VASP's mean charges of an element differed by 0.01 e in the median, and by about 0.3 e at most, in perchlorates, where our DFT code's match a calculation with all the electrons."}, "notes": ["Sites are numbered by element in the order of the structure's list, and are given only where an element's atoms differ by 0.05 e or more.", "A Bader charge is not an oxidation state: in a salt it's usually smaller, and in an alloy it also counts how the atoms share the space.", "Our own script averages the atoms' charges, and gives any maximum of the density on a bond between two like atoms of a non-metal or metalloid to those atoms.", "The remaining notes are on the crystal's structure and ground state.", "In our tests on compounds of Rh, Ir, Pd, Pt or Au with oxygen or a halogen, the gap in r²SCAN was typically 30 to 50% narrower than HSE06's, which may itself be too wide."], "structure": {"cell": {"a": 7.293, "b": 8.622, "c": 11.991, "alpha": 80.48, "beta": 72.89, "gamma": 74.61}, "sites": [["Rb", "2i", 0.0185, 0.1844, 0.3068], ["Rb", "2i", 0.4593, 0.2762, 0.9041], ["Rh", "1a", 0, 0, 0], ["Rh", "1h", 0.5, 0.5, 0.5], ["N", "2i", 0.0112, 0.1944, 0.7709], ["N", "2i", 0.125, 0.6598, 0.9431], ["N", "2i", 0.313, 0.4476, 0.3245], ["N", "2i", 0.3677, 0.8496, 0.4373], ["N", "2i", 0.4056, 0.9075, 0.8461], ["H", "2i", 0.1849, 0.4208, 0.5454], ["H", "2i", 0.2339, 0.3809, 0.6674], ["O", "2i", 0.0154, 0.2077, 0.0525], ["O", "2i", 0.0346, 0.7742, 0.3223], ["O", "2i", 0.0732, 0.91, 0.1531], ["O", "2i", 0.1173, 0.5586, 0.8843], ["O", "2i", 0.1281, 0.2543, 0.7957], ["O", "2i", 0.2069, 0.3782, 0.4072], ["O", "2i", 0.2316, 0.4641, 0.6004], ["O", "2i", 0.25, 0.9776, 0.4627], ["O", "2i", 0.2518, 0.6428, 0.9948], ["O", "2i", 0.2952, 0.9757, 0.9423], ["O", "2i", 0.303, 0.461, 0.2235], ["O", "2i", 0.3302, 0.8748, 0.7775], ["O", "2i", 0.3628, 0.7323, 0.5233], ["O", "2i", 0.4165, 0.1174, 0.1649], ["O", "2i", 0.4425, 0.5132, 0.343], ["O", "2i", 0.4849, 0.8256, 0.3418]], "relaxed_in": "r²SCAN", "starting_structure": "a calculated one from the Materials Cloud three-dimensional crystals database, as copied in the data set Massive Atomic Diversity"}, "values": {"mean_charges_e": {"Rb": 0.93, "Rh": 1.49, "N": 0.9, "H": 0.65, "O": -0.57}, "charges_of_unlike_sites_e": {"O1": -0.57, "O2": -0.49, "O3": -0.57, "O4": -0.51, "O5": -0.52, "O6": -0.55, "O7": -1.15, "O8": -0.5, "O9": -0.52, "O10": -0.59, "O11": -0.47, "O12": -0.49, "O13": -0.58, "O14": -0.52, "O15": -0.57, "O16": -0.51}, "mean_basin_volumes_Å3": {"Rb": 26.3, "Rh": 11.9, "N": 5.7, "H": 1.7, "O": 15.1}}, "ground_state": {"method": "r²SCAN", "program": "our DFT code", "energy_above_hull_meV_per_atom": 0, "magnetic_order": "none"}, "notes_on_the_results": {"notes": ["The basins leave out 2% of the cell, where the density is under 0.001 electrons per bohr³."]}, "run_times": {"this_property": ["Our DFT code, r²SCAN single point with Bader charges (52 atoms, 60 k-points): 39 s on 16 vCPUs (AMD EPYC)."]}}